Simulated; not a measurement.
{"formula": "Ca2InSn2", "space_group": "P4/mbm", "property": "optical response and colour of a metal", "method": {"name": "r²SCAN", "program": "dft", "known_error": "In our tests on 21 metals, its reflectance near 633 nm missed the measured one by 4 percentage points in the median, but by 19 to 28 in copper, TiN and AuAl₂, and in an earlier test by 38 in VN."}, "notes": ["The spectrum is that of independent particles, without local fields or spin–orbit coupling. The free electrons' damping isn't calculated, but taken as 0.1 eV. The transitions between bands are smeared by 0.1 eV, and their lifetimes, which would smooth peaks and dips, are left out.", "A reflectance is a flat surface's at normal incidence, and the colour is that of its mirror reflection in daylight. They and ε are means over polarisations. The film is free-standing and has that mean ε, and the sunlight is AM1.5G. The sphere is far smaller than the wavelength, and a value for a range is a mean over photon energy. The dip is the lowest clear local minimum from 390 to 750 nm, and its place is only rough.", "The lowest plasmon is taken as the first energy at which ε₁ rises through zero with an ε₂ under 2, or under 5 if that zero is sharp. The strongest peak of energy loss can lie far higher. Over 8 eV ε₁ often grazes zero, so the plasmon can be many eV wide, and another zero could have counted. Its energy hasn't been tested against measurement."], "structure": {"cell": {"a": 7.744, "c": 4.783}, "sites": [["Ca", "4g", 0.171, 0.671, 0], ["In", "2b", 0, 0, 0.5], ["Sn", "4h", 0.3682, 0.8682, 0.5]], "relaxed_in": "r²SCAN", "starting_structure": "a calculated one from the Alexandria database"}, "values": {"unscreened_plasma_energy_of_free_electrons_eV": 3.92, "least_unscreened_plasma_energy_over_polarisations_eV": 3.02, "polarisation_of_plasmon_and_onset": "across c", "lowest_plasmon_eV": 11.95, "interband_onset_eV": null, "reflectance_percent": {"450 nm": 51, "550 nm": 52, "633 nm": 50, "650 nm": 49}, "permittivity_at_633_nm": {"ε1": 1.9, "ε2": 18}, "dip_in_reflectance": {"wavelength_nm": 690, "reflectance_percent": 49}, "interband_ε2": {"0.5 eV": 38, "0.75 eV": 37, "1 eV": 34, "1.25 eV": 31, "1.5 eV": 21, "2 eV": 18, "3 eV": 12, "5 eV": 6.5}, "colour_CIELAB": {"L*": 77, "a*": -1, "b*": 0, "C*": 1}, "sunlight_absorbed_by_an_opaque_piece_percent": 44, "daylight_through_a_10_nm_film_percent": 24, "width_of_hyperbolic_range_eV": 0.17, "absorption_of_a_small_sphere_in_water_um2_per_um3": {"400 to 700 nm": 13, "700 to 1350 nm": 7.0}, "mean_interband_ε2_from_800_to_2500_nm": 32}, "ground_state": {"method": "r²SCAN", "program": "dft", "energy_above_hull_meV_per_atom": 54, "magnetic_order": "none"}, "notes_on_the_results": {"notes": ["The free electrons' plasma energy is 3.92 eV (4.3 across c and 3.0 along c). The plasmon is given for light polarised across c, where the crystal conducts best. That polarisation's ε₁ first rises through zero at 0.76 eV, but with an ε₂ of 45 that is too damped to count as a plasmon. The lowest zero that is sharp, or has little loss, is the plasmon at 11.95 eV.", "For light polarised across c, the ε₂ of the transitions between bands is already over 1 at 0.3 eV, the lowest energy that is looked at, so no onset is given. A clear window, in which it stays under 1 just above the plasmon, is looked for only where the plasmon lies under 5 eV.", "At 633 nm, by axis, ε is −1.6 + 21i across c and 8.8 + 11i along c. Depending on the polarisation, it reflects 56% across c and 38% along c, a contrast of 18 points.", "Between 0.5 and 5 eV, a small sphere of it in water absorbs with its most prominent peak at 2.56 eV, where its cross-section for each volume is 18 μm² per μm³ and ε is 1.6 + 7.4i for the polarisation that absorbs most. By 5 eV that cross-section has risen further, to 110. The sphere's plasmon needs ε₁ near −3.5 and a small ε₂.", "From 3.10 eV to 3.27 eV the crystal is hyperbolic: ε₁ is negative for one polarisation and positive for another, and in both larger in size than ε₂. The loss matters least at 3.18 eV, where ε is −14 + 11i across c and 7.9 + 6.5i along c. Its lower end is set by the negative ε₁, and just beyond it ε is −13 + 14i across c. Its upper end is set by the positive ε₁, and just beyond it ε is 8.4 + 8.4i along c.", "The remaining notes are on the crystal's structure and ground state.", "Another structure of this formula, one from Alexandria in space group P4/mnc, lies 12 meV per atom below the crystal."]}, "run_times": {"this_property": ["r²SCAN single point with independent-particle optics (10 atoms, 192 k-points, 96-point k-mesh for the optics, 160 bands, k·p interpolation between the k-points): 1.9 min on 4 vCPUs (AMD EPYC)."]}}